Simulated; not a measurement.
{"formula": "ScMg6Ag", "space_group": "P-6m2", "property": "plasma frequency and Fermi velocity", "method": {"name": "r²SCAN", "program": "The DFT code and BoltzTraP2 26.3.1", "known_error": "In our tests on 28 metals, its plasma frequencies missed the measured ones by 13% in the median and were mostly too high, most of all in the magnets Fe and FeSn, at 1.7 and 2.6 times the measured."}, "notes": ["BoltzTraP2 interpolated the bands from 270 irreducible k-points. The sums over the Fermi surface are at 300 K, without spin–orbit coupling. The plasma frequency is Drude's, unscreened. All electrons are taken to have one mean free path λ, which isn't calculated. Correlations that make electrons heavier are left out."], "values": {"plasma_frequency_eV": 3.45, "rms_fermi_velocity_1e5_m_per_s": 4.55, "resistivity_times_mean_free_path_1e-16_ohm_m2": 20.9, "lowest_plasma_frequency_eV": 3.41, "highest_plasma_frequency_eV": 3.53, "resistivity_times_mean_free_path_along_best_axis_1e-16_ohm_m2": 19.8, "resistivity_times_mean_free_path_along_worst_axis_1e-16_ohm_m2": 21.5}, "structure": {"cell": {"a": 6.348, "c": 4.987}, "sites": [["Sc", "1a", 0, 0, 0], ["Mg", "3j", 0.499, 0.501, 0], ["Mg", "3k", 0.8336, 0.1664, 0.5], ["Ag", "1d", "1/3", "2/3", 0.5]], "relaxed_in": "r²SCAN", "starting_structure": "a calculated one from the Open Quantum Materials Database"}, "ground_state": {"method": "r²SCAN", "program": "dft", "energy_above_hull_meV_per_atom": 84, "magnetic_order": "none"}, "notes_on_the_results": {"notes": ["The plasma frequency is 3.41 eV in the ab plane and 3.53 along c, with a root mean square of 3.45. On their own k-mesh, these sums have 0.48 states per eV and atom at the Fermi level.", "The resistivity times λ is 21.5 × 10⁻¹⁶ Ω m² in the ab plane and 19.8 along c, with a harmonic mean of 20.9."]}, "run_times": {"this_property": ["r²SCAN single point with band energies, 2 runs (8 atoms, 288 k-points): 20 s (bands at 60 k-points) and 24 s (bands at 112 k-points) on 4 vCPUs (Intel Xeon).", "r²SCAN single point with band energies, 3 runs (8 atoms, 288 k-points): from 11 s (bands at 270 k-points) to 30 s (bands at 320 k-points) on 16 vCPUs (Intel Xeon), summing to 69 s.", "BoltzTraP2, band interpolation and Boltzmann transport, 3 runs (8 atoms, 7 bands): from 9 s (60 irreducible k-points) to 10 s (270 irreducible k-points) on 4 vCPUs (AMD EPYC), summing to 28 s.", "Together these used 23 vCPU-minutes."]}}